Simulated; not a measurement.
{"property": "capture of carriers at a defect's level", "host": "wurtzite GaN", "formula": "GaN", "space_group": "P6_3mc", "defect": "In on a site of Ga next to P on a site of N", "symbol": "In_Ga–P_N", "level": "(+1/0)", "series": ["Capture at the levels of In_Ga–P_N in wurtzite GaN", "Capture at the (+1/0) level of In_Ga in wurtzite GaN, alone and with a neighbouring defect", "Capture at the (+1/0) level of P_N in wurtzite GaN, alone and with a neighbouring defect"], "method": "Every value is calculated by DFT, and not measured, in our plane-wave PAW DFT code. Each is under its method's name: the screened hybrid HSE06; DD-r²SCAN, which is r²SCAN with a share of 1/ε∞ = 0.184 of unscreened exact exchange; the middle-range hybrid HISS; or plain r²SCAN, whose gap is too narrow. The cell has 156 sites, on r²SCAN's lattice, with one mean-value k-point and smooth cutoffs centred on 480 eV (HSE06 and HISS) and 510 eV (DD-r²SCAN and r²SCAN). Each charge's start came from a search of many sites, shapes and spins in r²SCAN and HSE06, on an earlier build. HSE06 relaxed those starts. To find two states that a downhill path joins, one charge's structure is then given the other charge and relaxed. Each method relaxed both states at those spins, and followed each along the line through the minima, with closed shells kept unpolarised. Lower electronic states were searched for at both minima's structures, and not at the other points. The points take a looser SCF tolerance than the default, which moved a test's energy by under 0.2 meV. Where the carrier leaves its orbital on the defect, the difference of the two curves is extended as a straight line. Levels have Kumagai and Oba's correction (Phys. Rev. B 89, 195205), and count from that method's own band edges. The ions beyond the cell are added, as a second vibration that a point charge displaces, to the relaxation energies, Huang–Rhys factors, light, barriers and cross-sections. Cross-sections follow Alkauskas, Yan and Van de Walle (Phys. Rev. B 90, 075202), on each method's anharmonic curves. All take HSE06's electron–phonon coupling with the bands within 26 meV of the edge, uncorrected for the cell's charge, and a point charge's Sommerfeld factor at HSE06's harmonic mean mass. That analysis is by our own code. There is no spin–orbit coupling, dispersion term, vibrational entropy or narrowing of the gap by vibrations.", "lab_check": {"result": "This kind missed most of the marks that were set before it was compared with measurements. Only its levels passed. The figures are HSE06's, mostly for Si, Ge and GaN, and no gate oxide or silicon nitride was checked.", "levels": "Passed in HSE06 and DD-r²SCAN, and missed in the other two. 55 of 57 were found, and missed by 0.13 eV on average (10% of the gap), and by up to 0.67. DD-r²SCAN's missed by 0.13, HISS's by 0.18 and r²SCAN's by 0.28. Differences within a host missed by 0.14 eV, which is 90% of their mean size, though those over 0.2 eV had the right sign in 93% of pairs. The only three in oxides (Ga₂O₃ and ZnO) were all about 0.4 eV too shallow (34 to 71% of their depth). HSE06's gaps of GaN and AlN are 8% too narrow, and the other hybrids' 5 to 16% too wide. Oxides' gaps may be further off.", "relaxation_energies": "Missed. 20 were too large by 0.17 eV on average (53% of the measured mean), as an offset and not a factor, and the other hybrids' were larger still. In GaN about 0.07 eV of that comes from how the measured ones are defined. Changes within a host were good to 28%, and those over 0.1 eV had the right sign in 96% of pairs. Ten phonon energies were 37% too low, largely as they leave out the ions beyond the cell.", "light": "Missed. All 16 energies were too low, by 0.45 eV on average (17%; DD-r²SCAN's missed by 12% and HISS's by 11%) and by up to 1.3 in ZnO, though changes over 0.2 eV within a host all had the right sign. Ten widths in GaN were within 11% on average, but their order was unreliable.", "cross_sections": "Missed badly. 30 of 44 got a value. The 16 that release under three times their relaxation energy were off by a median factor of 10, and by up to 10⁵. The other 14 were off by a median factor of about 6,000, and by up to 10¹⁰ or more, nearly all too low, as were all 7 at attractive centres.", "barriers": "Missed. The cross-sections' own had a value for only 11, which missed by 0.02 eV on average, or as much as their size. Of the 16 classical barriers on the curves, 8 were under 0.1 eV, and the rest were 0.12 to 2.3 eV. So a high barrier or a small cross-section here doesn't show that the real capture is slow."}, "known_error": "A random sample, of 69 levels of 25 defects, was repeated in HSE06 in a cell about twice as large, at one k-point. In gaps over 2 eV the levels moved by 0.3% of the gap on average, the relaxation energies by 1.5% of their mean and the barriers by 5% of theirs. In narrower gaps those were 1.3%, 7% and 27%, the last mostly in a few cases. Cross-sections typically moved under twofold, but at worst by over 10⁵ (in Ge). By the later, fuller set of those repeats, about one in nine distances between the minima, and one in seven Huang–Rhys factors, moved by 10% or more. Searching 26 crossings in all coordinates changed their barriers by about 20% of their mean, and lowered 5 by over 0.1 eV. In a small cell, VASP's HSE06 repeated 172 sums of the two relaxation energies to 0.3% of their mean in the wider gaps, and to 0.5% in the narrower. In one more it ended in another electronic state, and was 55% higher. A barrier that rests on an extended curve is rough. Searching 61 defects again, with three times the random moves, found a lower state at 7 of their 183 stable charges (4%).", "definitions": "Q is the mass-weighted distance along the straight line from the higher charge's minimum (x = 0) to the lower's (x = 1). A charge's relaxation energy is its energy at the other's structure above its own minimum. Its phonon energy is from the cell's curvature along Q about that minimum, and its Huang–Rhys factor counts the phonons in its relaxation. A barrier on the curves is the least classical energy at which the two states meet, with the carrier at its band's edge. Tunnelling or a crossing off the line can make a real activation energy far lower, and a repulsive centre's field adds to it. Marcus's is (released − λ)²/4λ, for the mean relaxation energy λ, where the two are within twofold. A capture is inverted if it releases more than the final charge's relaxation energy. Light's energies are vertical ones, between the level and that band's edge. They're given where they lie in the gap and both charges keep the carrier on the defect, and don't show that it glows. A width is at half height, for a Gaussian. It takes one vibration along the line for all those in the cell, and so is narrower than they would give wherever soft and stiff ones both take part. A cross-section is for direct capture by many phonons alone, into one final structure, and is the coefficient over √(3kT/m), with the density-of-states mass. It leaves out capture through excited or hydrogen-like states, other vibrations, Auger capture and light, so a real one can be far larger. The carrier is taken to be in its band, though many oxides trap holes by themselves. A host's atom between the sites, with an empty site beside it, has sometimes just swung aside by about 1 Å, with its bonds whole. A small v is a vacancy.", "notes_with_values_in_HSE06_unless_they_name_another_method": ["Some of these results are doubtful; see the notes after them."], "band_gap_eV": {"HSE06": 3.21, "DD-r²SCAN": 3.69, "HISS": 4.06, "r²SCAN": 2.36}, "level_above_valence_band_eV": {"HSE06": 0.26, "DD-r²SCAN": 0.47, "HISS": 0.48, "r²SCAN": -0.06}, "distance_between_the_minima_u½Å": {"HSE06": 1.39, "DD-r²SCAN": 1.44, "HISS": 1.62, "r²SCAN": 0.95}, "longest_move_of_an_atom_Å": {"HSE06": 0.07, "DD-r²SCAN": 0.08, "HISS": 0.1, "r²SCAN": 0.04}, "part_of_each_relaxation_energy_from_ions_beyond_the_cell_eV": 0.14, "states": [{"charge": 1, "net_spin_μB": 1, "structure_in_HSE06": "One In lies 0.38 Å from a 4-fold site of Ga, with 3 N at 2.07 Å and 1 P at 2.46 Å. One P lies on a 4-fold site of N, with 3 Ga at 2.23 Å and 1 In at 2.46 Å. Those two atoms are 2.46 Å apart.", "relaxation_is_a_rough_one_from_an_extended_curve_in": "r²SCAN", "relaxation_energy_eV": {"HSE06": 0.36, "DD-r²SCAN": 0.38, "HISS": 0.46, "r²SCAN": 0.24}, "phonon_energy_meV": {"HSE06": 31, "DD-r²SCAN": 31, "HISS": 32, "r²SCAN": 28}, "Huang_Rhys_factor": {"HSE06": 8.5, "DD-r²SCAN": 9.0, "HISS": 12.0, "r²SCAN": 5.0}}, {"charge": 0, "net_spin_μB": 0, "structure_in_HSE06": "One In lies 0.30 Å from a 4-fold site of Ga, with 3 N at 2.10 Å and 1 P at 2.35 Å. One P lies on a 4-fold site of N, with 3 Ga at 2.20 Å and 1 In at 2.35 Å. Those two atoms are 2.35 Å apart.", "relaxation_energy_eV": {"HSE06": 0.44, "DD-r²SCAN": 0.46, "HISS": 0.54, "r²SCAN": 0.29}, "phonon_energy_meV": {"HSE06": 36, "DD-r²SCAN": 36, "HISS": 37, "r²SCAN": 37}, "Huang_Rhys_factor": {"HSE06": 9.6, "DD-r²SCAN": 10.0, "HISS": 12.0, "r²SCAN": 5.4}}], "electron_capture": {"reaction": "In_Ga–P_N(+1) + e⁻ → In_Ga–P_N(0)", "centre": "attractive", "energy_released_eV": {"HSE06": 2.95, "DD-r²SCAN": 3.22, "HISS": 3.58, "r²SCAN": 2.42}, "barrier_on_the_curves_eV": {"HSE06": "over 2.5", "DD-r²SCAN": "over 2.5", "HISS": "over 2.5"}, "Marcus's_barrier_eV": {"HSE06": "over 2.5", "DD-r²SCAN": "over 2.5", "HISS": "over 2.5", "r²SCAN": "over 2.5"}, "emitted_light_eV": {"HSE06": 2.52, "DD-r²SCAN": 2.77, "HISS": 3.04, "r²SCAN": 2.14}, "its_width_at_0_K_eV": {"HSE06": 0.37, "DD-r²SCAN": 0.37, "HISS": 0.4, "r²SCAN": 0.33}, "absorbed_light_that_frees_the_carrier_eV": {"DD-r²SCAN": 3.6, "HISS": 4.04}, "doubts_on_the_cross_section": "In HSE06 the capture releases over three times its relaxation energy, where one vibration gives far too little, and other routes usually take over. An attractive centre often captures much faster through its hydrogen-like states.", "direct_multiphonon_cross_section_at_300_K_cm²": {"HSE06": "under 1e-24", "DD-r²SCAN": "under 1e-24", "HISS": "under 1e-24", "r²SCAN": "under 1e-24"}, "in_HSE06": {"coupling_eV_per_u½Å": 0.0056, "coupling_taken_at": "In_Ga–P_N(0)", "Sommerfeld_factor_at_300_K": 7.4}}, "hole_capture": {"reaction": "In_Ga–P_N(0) + h⁺ → In_Ga–P_N(+1)", "centre": "neutral", "energy_released_eV": {"HSE06": 0.26, "DD-r²SCAN": 0.47, "HISS": 0.48, "r²SCAN": -0.06}, "barrier_rests_on_an_extended_curve_in": "DD-r²SCAN", "barrier_on_the_curves_eV": {"HSE06": 0.01, "DD-r²SCAN": 0.01, "HISS": 0.0}, "Marcus's_barrier_eV": {"HSE06": 0.01, "DD-r²SCAN": 0.0, "HISS": 0.0, "r²SCAN": 0.1}, "emitted_light_eV": {"DD-r²SCAN": 0.09}, "absorbed_light_that_frees_the_carrier_eV": {"HSE06": 0.7, "DD-r²SCAN": 0.92, "HISS": 1.02, "r²SCAN": 0.23}, "doubts_on_the_cross_section": "The coupling along the line is very weak, as it is where symmetry forbids it, so other vibrations, or a band just past the edge, may carry the capture.", "direct_multiphonon_cross_section_at_300_K_cm²": {"HSE06": 4.9e-17, "DD-r²SCAN": 6.3e-17, "HISS": 8.1e-17, "r²SCAN": 3.4e-19}, "its_range_among_the_hybrids_in_decades": 0.2, "in_HSE06": {"coupling_eV_per_u½Å": 0.0027, "coupling_taken_at": "In_Ga–P_N(+1)", "Sommerfeld_factor_at_300_K": 1.0, "coefficient_at_300_K_cm³_per_s": 4.9e-10, "cross_section_cm²": {"150 K": 7.7e-17, "450 K": 3.6e-17}, "its_activation_energy_near_300_K_eV": -0.02}}, "agreement_between_methods": {"the_level_lies": {"in the gap's lower half": "HSE06, DD-r²SCAN and HISS", "outside the gap": "r²SCAN"}, "the_lower_barrier_on_the_curves_is": {"the hole's": "HSE06, DD-r²SCAN, HISS and r²SCAN"}, "the_electron's_capture_is": {"inverted": "HSE06, DD-r²SCAN, HISS and r²SCAN"}, "the_hole's_capture_is": {"not inverted": "HSE06 and r²SCAN", "inverted": "DD-r²SCAN and HISS"}, "range_of_λ_among_the_hybrids_as_percent_of_its_mean": 23}, "atoms_in_HSE06": {"orbital_that_takes_the_carrier": "By Löwdin's projections at x = 0.5 and one k-point, which can make like atoms differ, it has 36% on P1 (mostly p), 8% on In1 (mostly p), 6% on N3 (mostly p), 6% on N1 (mostly p), 6% on N2 (mostly p) and 5% on N4 (mostly p), and 8% on the half of the atoms that is furthest from the defect.", "bonds_and_near_distances_that_change_most_Å_from_+1_to_0": ["In1–P1 2.455 → 2.348", "Ga6–N3 1.960 → 1.925", "Ga5–N2 1.959 → 1.925", "Ga4–N1 1.960 → 1.926", "Ga2–P1 2.227 → 2.198", "Ga3–P1 2.228 → 2.199"], "columns": "atom | place at x = 0, in Å from the defect's middle | move to x = 1, in Å | moments at x = 0 and 1, in μB | Bader charges likewise", "nearest_atoms": ["In1 | 0.00 0.00 -1.23 | 0.00 0.00 0.07 | 0.09 0.00 | 1.48 1.44", "P1 | 0.00 0.00 1.23 | 0.00 0.00 -0.03 | 0.36 0.00 | -0.90 -1.13", "N1 | -1.77 -1.02 -1.57 | 0.00 0.00 -0.04 | 0.06 0.00 | -1.63 -1.66", "N2 | 0.01 2.05 -1.56 | 0.00 0.01 -0.04 | 0.06 0.00 | -1.63 -1.67", "N3 | 1.77 -1.02 -1.56 | 0.00 0.00 -0.04 | 0.06 0.00 | -1.63 -1.67", "Ga1 | 0.00 2.15 1.81 | 0.00 -0.05 0.02 | 0.02 0.00 | 1.54 1.52", "Ga2 | -1.87 -1.07 1.81 | 0.04 0.02 0.02 | 0.02 0.00 | 1.54 1.52", "Ga3 | 1.86 -1.07 1.82 | -0.04 0.02 0.02 | 0.02 0.00 | 1.54 1.52", "Ga4 | -1.65 -0.95 -3.52 | 0.01 0.00 -0.01 | 0.01 0.00 | 1.68 1.69", "Ga5 | 0.01 1.92 -3.52 | 0.00 -0.01 0.00 | 0.01 0.00 | 1.68 1.69", "Ga6 | 1.66 -0.96 -3.52 | -0.01 0.01 0.00 | 0.01 0.00 | 1.68 1.69", "N4 | -1.63 -0.94 3.74 | -0.01 -0.01 0.03 | 0.06 0.00 | -1.66 -1.68"]}, "curves_in_HSE06": {"columns": "x | Q in u½Å | the cell's energy in eV above its own minimum, of In_Ga–P_N(+1) | of In_Ga–P_N(0). Brackets mark a point that the curve leaves out, as one charge's electrons are changing their state there or before it, and a dash one that wasn't obtained.", "points": ["-3.44 | -4.77 | 2.594 | 5.076", "-2.51 | -3.48 | 1.394 | 3.275", "-1.63 | -2.26 | 0.597 | 1.905", "-0.79 | -1.10 | 0.141 | 0.911", "0.00 | 0.00 | 0.000 | 0.294", "0.25 | 0.35 | 0.014 | 0.167", "0.50 | 0.69 | 0.056 | 0.075", "0.75 | 1.04 | 0.124 | 0.019", "1.00 | 1.39 | 0.216 | 0.000", "1.68 | 2.33 | (0.493) | 0.146", "2.37 | 3.29 | – | 0.612", "3.05 | 4.23 | – | 1.414", "3.74 | 5.19 | – | 2.617"]}, "repeats": {"HSE06_in_72_sites_at_one_k_point": {"level_above_valence_band_eV": 0.24, "distance_u½Å": 1.14, "relaxation_energies_eV": [0.36, 0.42], "barriers_eV": {"electron": "over 2.5", "hole": 0.01}, "sum_of_that_cell's_own_two_relaxation_energies_at_those_structures_eV": {"HSE06 in our DFT code": 0.406, "HSE06 in VASP 6.6.1, at 600 eV": 0.4}}}, "host_crystal": {"primitive_cell_Å": ["3.1839 0.0000 0.0000", "-1.5920 2.7574 0.0000", "0.0000 0.0000 5.1846"], "supercell_matrix": [[3, -1, 1], [-2, -3, 2], [1, -2, -2]], "nearest_image_Å": 12.6, "means_over_directions_in_r²SCAN": {"optical_permittivity": 5.43, "static_permittivity": 9.95, "mean_longitudinal_optical_phonon_meV": 91}, "masses_of_one_band_and_valley_in_HSE06": {"electron": {"density_of_states": 0.2, "harmonic_mean": 0.2}, "hole": {"density_of_states": 1.4, "harmonic_mean": 0.51}}}, "notes_on_the_results": {"notes_with_values_in_HSE06_unless_they_name_another_method": ["In the search for starts this pair at +1 and 0 lay above its separated parts at every Fermi level, so there it isn't bound, and would last only while they can't move.", "In r²SCAN the level lies outside the gap, so one of the two charges would give up its carrier to a band."]}, "run_times": ["HSE06 relaxation and search for lower electronic states in our DFT code, 3 runs (156 atoms): 20 to 24 s each on one H100.", "HSE06 in our DFT code: both charges' relaxations, the points of both curves, and the searches for lower electronic states, 2 runs (72 to 156 atoms): 92 to 164 s each on one H100.", "HSE06 relaxation of the perfect supercell, and band edges in the primitive cell, in our DFT code (156 atoms): 19 s on one H200.", "HSE06 electron–phonon couplings with the band edges in our DFT code (156 atoms): 128 s on one H100.", "DD-r²SCAN in our DFT code: both charges' relaxations, the points of both curves, and the searches for lower electronic states (156 atoms): 235 s on one H100.", "DD-r²SCAN relaxation of the perfect supercell, and band edges in the primitive cell, in our DFT code (156 atoms): 17 s on one H200.", "HISS in our DFT code: both charges' relaxations, the points of both curves, and the searches for lower electronic states (156 atoms): 210 s on one H100.", "HISS relaxation of the perfect supercell, and band edges in the primitive cell, in our DFT code (156 atoms): 28 s on one H200.", "r²SCAN in our DFT code: both charges' relaxations, the points of both curves, and the searches for lower electronic states (156 atoms): 858 s on 32 vCPUs (Intel Xeon 6975P-C).", "r²SCAN relaxation of the perfect supercell, and band edges in the primitive cell, in our DFT code (156 atoms): 12 s on one H200.", "HSE06 relaxation of the perfect supercell, and band edges in the primitive cell, in our DFT code (72 atoms): 15 s on one H100."]}